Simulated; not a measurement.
{"formula": "LuNbO4", "space_group": "C2/c", "property": "barrier to an ion's migration", "of": {"ion": "Lu", "charge": 3, "mechanism": "vacancy", "path": "the easiest"}, "method": {"name": "r²SCAN in a supercell, on paths from nudged elastic bands in the learned potential PET-MAD", "program": "The DFT code, with UPET 0.3.1 and ASE 3.30 for the paths"}, "notes": ["The barrier is the least energy, above the lowest form of one isolated vacancy, at which the hops that were found join into an endless path. The energy to make the vacancy, its binding to other defects, and zero-point motion are left out.", "The potential's own values and the size corrections come from structures that the learned potential PET-MAD relaxed and DFT didn't. The potential was trained on r²SCAN, and has no notion of charge.", "Each energy has its own size correction, for the strain between the defect and its periodic copies, which the potential finds in a cell of 288 atoms. By a sum over point charges, the charge's interaction with its copies makes the barrier too high by about 2.2 eV divided by the static permittivity, which wasn't calculated.", "Fixed settings of the search for hops, unless a run says otherwise: BFGS relaxes the defect's forms to 0.015 eV/Å or for 150 steps, whichever comes first. A band starts with 5 to 9 images between its ends, and has springs of 1 eV/Å² and the improved tangent. FIRE moves it to 0.3 eV/Å or for 25 steps, and then, with its top image climbing and looser limits for the others, to 0.04 eV/Å or for 80 steps. A band that passes a resting place is split there. A top image that hasn't settled is then moved on its own, by BFGS. A hop is given up if its ends relax to other places, if over 0.12 eV/Å is left on its top image, or if an atom jumps over 2.2 Å between images. In a larger cell BFGS relaxes each form and saddle to 0.01 eV/Å or for 110 steps, with a saddle kept from moving along its band. Any band still running 120 minutes into the search is stopped, and so is any relaxation at 180 minutes.", "Fixed settings of DFT's correction of a hop: it takes up to 10 quasi-Newton steps, which start from the potential's force constants and move no atom over 0.2 Å. They end once the next is predicted to change the energy by under 0.02 eV, or 0.06 after the last that is allowed, and that change is added. A saddle whose first forces reach 0.15 eV/Å (rms) is also tested by a step off it, if any step is left.", "The remaining notes are on the crystal's structure and ground state.", "In a wide-gap oxide of Ti, V, Nb, Ta, Mo or W, the gap in r²SCAN is typically 0 to 15% below the measured edge of absorption, by our tests."], "caution": "Some of these results are doubtful; see the notes after them.", "values": {"barrier_eV": 3.31, "path_crosses_the_crystal": "along [101]", "hops_calculated_in_DFT": [{"between": "two Lu sites", "length_Å": 3.71, "direction": "along ⟨212⟩", "saddle_above_the_lowest_form_eV": 3.31}, {"between": "two Lu sites", "length_Å": 5.05, "direction": "along c", "saddle_above_the_lowest_form_eV": 3.93}], "neighbours_of_the_moving_ion": {"at_the_limiting_saddle": "4 O at 1.98 to 2.20 Å", "nearest_other_atom_there": "O at 2.74 Å", "nearest_O_there_had_they_not_moved": "1.34 to 2.41 Å", "nearest_O_when_it_is_on_its_lattice_site": "8 at 2.27 to 2.37 Å"}, "size_correction_in_the_barrier_eV": -0.2, "by_the_learned_potential_alone": {"barrier_eV": 3.11, "energies_along_the_limiting_hop_without_size_correction_eV": [0.0, 0.34, 1.62, 2.94, 3.31, 2.98, 1.72, 0.47, 0.0], "limiting_hop_bows_by_Å": 0.8}}, "structure": {"cell": {"a": 7.014, "b": 10.833, "c": 5.054, "beta": 132.17}, "sites": [["Lu", "4e", 0, 0.1282, 0.25], ["Nb", "4e", 0, 0.6097, 0.25], ["O", "8f", 0.1651, 0.2881, 0.6631], ["O", "8f", 0.2499, 0.0324, 0.793]], "relaxed_in": "r²SCAN", "starting_structure": "a calculated one from the Materials Project"}, "ground_state": {"method": "r²SCAN", "program": "dft", "energy_above_hull_meV_per_atom": 0, "magnetic_order": "none"}, "notes_on_the_results": {"notes": ["The supercell has 72 atoms and repeats every 10.0 Å, with the crystal's lattice held. The vacancy is made by removing Lu³⁺, against a uniform background charge, so no polaron goes with it. A real vacancy may take a lower charge than that.", "On the potential's vacancy and saddle, r²SCAN found forces of 0.16 eV/Å (rms). Relaxing them in r²SCAN moved atoms by up to 0.10 Å. That took 1 step for the vacancy and 1 step for the saddle.", "By the potential alone, on structures that it relaxed and with its size corrections, joining hops into one network in the ac plane takes 0.43 eV more than its own easiest path.", "Joining hops into one network in all three directions takes 4.01 eV, by a calculation that rests partly on structures which only the potential relaxed.", "The potential's own barrier is rough, as any over 3 eV is, since a potential learns few cells that are so squeezed.", "In the supercell the potential has 3.31 eV for the saddle that limits its own easiest path, and on the same structures, with no atom moved, a second potential, PET-OMat, has 3.07 eV.", "The search follows a limited number of forms and hops, and can miss a lower path. Of 4 candidate hops, 3 were followed to a saddle."]}, "run_times": {"this_property": ["The learned potential PET-MAD, relaxations and nudged elastic bands for a vacancy's hops (71 atoms, at least 3 paths, minima and saddles relaxed again with 287 atoms): 4.0 min on 16 vCPUs (AMD EPYC).", "The learned potential PET-MAD, finite-difference Hessian to precondition DFT's steps, 3 runs (71 atoms): 61 to 64 s each on 4 vCPUs (AMD EPYC), summing to 3.1 min.", "r²SCAN single point, 9 runs (71 atoms, 1 k-point, charged cell): 16 to 24 s each on 4 vCPUs (AMD EPYC), summing to 2.9 min.", "Together these used 88 vCPU-minutes."]}}